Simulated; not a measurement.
{"formula": "CaZn2Ga2", "space_group": "I4/mmm", "property": "plasma frequency and Fermi velocity", "method": {"name": "r²SCAN", "program": "The DFT code and BoltzTraP2 26.3.1", "known_error": "In our tests on 28 metals, its plasma frequencies missed the measured ones by 13% in the median and were mostly too high, most of all in the magnets Fe and FeSn, at 1.7 and 2.6 times the measured."}, "notes": ["BoltzTraP2 interpolated the bands from 210 irreducible k-points. The sums over the Fermi surface are at 300 K, without spin–orbit coupling. The plasma frequency is Drude's, unscreened. All electrons are taken to have one mean free path λ, which isn't calculated. Correlations that make electrons heavier are left out."], "values": {"plasma_frequency_eV": 6.38, "rms_fermi_velocity_1e5_m_per_s": 9.89, "resistivity_times_mean_free_path_1e-16_ohm_m2": 12.3, "lowest_plasma_frequency_eV": 6.0, "highest_plasma_frequency_eV": 7.09, "resistivity_times_mean_free_path_along_best_axis_1e-16_ohm_m2": 10.3, "resistivity_times_mean_free_path_along_worst_axis_1e-16_ohm_m2": 13.5}, "structure": {"cell": {"a": 4.188, "c": 10.725}, "sites": [["Ca", "2a", 0, 0, 0], ["Zn", "4d", 0, 0.5, 0.25], ["Ga", "4e", 0, 0, 0.3845]], "relaxed_in": "r²SCAN", "starting_structure": "a calculated one from the Alexandria database"}, "ground_state": {"method": "r²SCAN", "program": "dft", "energy_above_hull_meV_per_atom": 0, "magnetic_order": "none"}, "notes_on_the_results": {"notes": ["The plasma frequency is 6.00 eV in the ab plane and 7.09 along c, with a root mean square of 6.38. On their own k-mesh, these sums have 0.30 states per eV and atom at the Fermi level.", "The resistivity times λ is 13.5 × 10⁻¹⁶ Ω m² in the ab plane and 10.3 along c, with a harmonic mean of 12.3."]}, "run_times": {"this_property": ["r²SCAN single point with band energies, 3 runs (5 atoms, 512 k-points): from 10 s (bands at 89 k-points) to 16 s (bands at 320 k-points) on 4 vCPUs (AMD EPYC), summing to 40 s.", "BoltzTraP2, band interpolation and Boltzmann transport, 2 runs (5 atoms, 3 bands): 9 s (89 irreducible k-points) and 9 s (210 irreducible k-points) on 4 vCPUs (Intel Xeon).", "Together these used 3.9 vCPU-minutes."]}}